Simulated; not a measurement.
{"formula": "GaAlN2", "space_group": "I-42d", "property": "Pockels effect", "method": {"name": "r²SCAN perturbation theory for χ⁽²⁾, the Raman tensors, the Born charges and the vibrations at Γ, in a clamped cell at 0 K and at low optical frequency", "program": "The DFT code for χ⁽²⁾, the Raman tensors and the refractive indices for the vibrations, the Born charges and the clamped permittivity for the crystal's structure, with our own scripts for combining those by Veithen, Gonze and Ghosez's formula", "known_error": "In our tests on ten bulk crystals with gaps over 1.5 eV in r²SCAN, a main entry was typically 16% from the measured one and 0.6 to 1.3 times it, but three or four times off against films of AlN and GaN, and other entries were rougher."}, "notes": ["r is in Voigt's notation, with x, y and z along a, b and c. Symmetry gives the entries that aren't listed, and all change sign in the inverted crystal.", "Each largest value is over all polarisations of the light and directions of the field. The field's sense, which isn't given, is the one that makes r positive, and its parts' signs follow that.", "A field E changes the refractive index n by −n³rE/2.", "The remaining notes are on the crystal's structure and ground state.", "The gap in r²SCAN is typically 20 to 30% too narrow, by our tests."], "caution": "The crystal's structure or ground state is in some doubt; see the notes after the results.", "values": {"largest_r_pm_per_V": 0.3, "largest_n3r_pm_per_V": 3.14, "largest_n3r_over_the_permittivity_along_the_field_pm_per_V": 0.35, "of_the_largest_r": {"light_polarised": "at θ = 57° from z and φ = 45° from x", "field": "at θ = 50° from z and φ = 45° from x", "electrons_part_pm_per_V": -0.5, "ions_part_pm_per_V": 0.79, "clamped_permittivity_along_the_field": 8.86, "vibrations_that_give_most": [{"frequency_cm-1": 602, "part_pm_per_V": 0.34, "kinetic_energy": "79% on N and 16% on Al"}, {"frequency_cm-1": 589, "part_pm_per_V": 0.3, "kinetic_energy": "87% on N"}, {"frequency_cm-1": 634, "part_pm_per_V": 0.13, "kinetic_energy": "75% on N and 23% on Al"}]}, "r_pm_per_V": {"r63": 0.27, "r41": 0.25}, "electrons_parts_pm_per_V": {"r63": -0.43, "r41": -0.43}, "ions_parts_pm_per_V": {"r63": 0.7, "r41": 0.68}, "refractive_indices_for_light_polarised": {"across c": 2.195, "along c": 2.194}}, "structure": {"cell": {"a": 4.432, "c": 8.871}, "sites": [["Ga", "4a", 0, 0, 0], ["Al", "4b", 0, 0, 0.5], ["N", "8d", 0.2626, 0.25, 0.125]], "relaxed_in": "r²SCAN", "starting_structure": "a calculated one from the Alexandria database"}, "ground_state": {"method": "r²SCAN", "program": "dft", "energy_above_hull_meV_per_atom": 14, "magnetic_order": "none"}, "notes_on_the_results": {"notes": ["The electrons' response keeps r²SCAN's own gap, which is about 3.5 eV on its k-mesh, though a mesh can miss the band edges. The cell is clamped, as above its acoustic resonances, so the part that a piezoelectric strain adds is left out.", "The product n³r is largest for about the same light and field as r.", "The ratio of n³r to the clamped permittivity along the field is largest for about the same light and field as r.", "The structure was relaxed with older ones. The vibrations and the Born charges have the older ones too.", "The remaining notes are on the crystal's structure and ground state.", "Another structure of this formula, one from the Materials Project in space group P3m1, lies 6 meV per atom below the crystal."]}, "run_times": {"this_property": ["r²SCAN DFPT Γ-point phonons, permittivity and Born charges with their ground state (8 atoms, 5×5×5 k-mesh, further k-points of its own for the field's response): 22 s on 4 vCPUs (AMD EPYC).", "r²SCAN DFPT Raman tensors and χ⁽²⁾ with their ground state (8 atoms, 4×4×4 k-mesh, further k-points of its own for the field's response): 41 s on 16 vCPUs (Intel Xeon).", "Together these used 12 vCPU-minutes."]}}